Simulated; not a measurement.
{"material": "amorphous Si₅₆Al₂₃Mg₂₁ oxide", "nominal_atomic_percent": {"Al": 8.6, "Mg": 7.85, "O": 62.62, "Si": 20.93}, "how_its_cells_were_made": "The learned potential PET-MAD-S 1.6 cooled 6 melts of about 100 atoms (starting temperature 3800 to 4400 K) at 83 to 97 K/ps, with its pressure corrected to DFT's, to 45% of their starting temperature, and then to 300 K in a few ps. VASP, in r²SCAN+rVV10 without spin, then relaxed each glass's atoms and volume at 0 K. Springs kept the hot anions from pairing. So fast a quench leaves more disorder than a real glass has, and the composition may really crystallise or unmix.", "cells": 6, "density": {"method": "The volume that VASP's r²SCAN+rVV10 gave after the learned potential's quench.", "known_error": "It was 4% from the measured density (root mean square) in 45 oxide glasses and dense films.", "g_per_cm3": 2.59}, "thermal_conductivity": {"method": "Calculated by the harmonic theory of Allen and Feldman, in r²SCAN+rVV10 without spin, by our plane-wave PAW DFT code. That relaxed each cell's atoms again at its volume, to 0.003 eV/Å, and found its force constants by perturbation theory, at 500 eV and Γ. They were interpolated to 4×4×4 wavevectors, with the long-ranged forces of the Born charges. A mode's diffusivity sums its couplings to the others by the heat flux, and we gave that sum's delta function a Gaussian's standard deviation of 1.4 to 1.5 meV, which is four spacings of the lower half of the modes. The modes have Bose–Einstein statistics, and the structure is frozen at every temperature. Anharmonicity, the long free paths of sound waves, any electrons' heat and a film's interfaces are left out.", "known_error": "It usually reads low, and it failed its check on films. For about 55 bulk oxide glasses at room temperature, it gave a median 0.8 of the measured value, and 0.65 to 1.1 for eight in ten. About a quarter of those were measured as diffusivities, which we multiplied by our own heat capacities. For 19 oxide and nitride films the median was 0.8 too, but that range was 0.5 to 1.6, and it predicted the changes between one laboratory's films no better than assuming none. In–Zn and In–Ga–Zn oxides read 0.45 to 0.75, and no oxide of Hf or Zr could be checked. Other temperatures are nearly unchecked, and the cold values can be much lower still, as Si₃N₄'s was at 100 K.", "numerical_tests": "In tests on three to fourteen oxide cells each, other k-points, a higher cutoff or HSE06 moved the value at 300 K by under 2%. Twice the atoms moved Al₂O₃'s by 2%, and SiO₂'s by −1 ± 8%. VASP's force constants, with our own sum, agreed within 3% in two cells.", "cautions": ["Some of these results are doubtful; see the notes after them."], "at_300_k_w_per_m_k": 0.997, "its_standard_error_over_the_cells": 0.03, "by_cell_at_300_k_w_per_m_k": {"1": 0.885, "2": 1.03, "3": 0.989, "4": 1.07, "5": 0.989, "6": 1.02}, "thermal_diffusivity_at_300_k_mm2_per_s": 0.498, "by_temperature_w_per_m_k": {"100 K": 0.466, "150 K": 0.671, "200 K": 0.816, "250 K": 0.92, "300 K": 0.997, "400 K": 1.1, "500 K": 1.16, "600 K": 1.2}, "notes_on_the_results": {"cautions": ["In cell 3, some interpolated modes away from Γ are imaginary, and are left out."]}}, "minimum_thermal_conductivity": {"method": "Cahill and Pohl's formula, for comparison, with the speeds of sound from Voigt's averages of VASP's r²SCAN+rVV10 elastic constants. For those a learned potential proposed how the ions follow a strain.", "known_error": "For about 75 oxides and nitrides, the value at 300 K was a median 1.0 times the measured one, and 0.7 to 1.6 for eight in ten. Such cells' Young's moduli average about a fifth under the measured ones, so the speeds are probably a tenth low.", "longitudinal_and_transverse_speeds_km_per_s": [6.31, 3.64], "at_300_k_w_per_m_k": 1.2, "at_high_temperature_w_per_m_k": 1.4}, "thermodynamics": {"method": "Our harmonic sums over the same r²SCAN+rVV10 modes of our DFT code, at constant volume.", "known_error": "They weren't checked against measurements. They leave out anharmonicity, expansion, the glass transition and the configurational entropy.", "heat_capacity_j_per_g_k": {"100 K": 0.265, "150 K": 0.429, "200 K": 0.567, "250 K": 0.681, "300 K": 0.774, "400 K": 0.91, "500 K": 1.0, "600 K": 1.06}, "vibrational_entropy_at_300_k_j_per_k_and_mole_of_atoms": 14.3, "zero_point_energy_mev_per_atom": 96.5}, "vibrations": {"method": "Our sums over the same harmonic r²SCAN+rVV10 modes and Allen–Feldman diffusivities of our DFT code, with the cells pooled. A participation ratio is 1 where all atoms share a mode's energy equally.", "known_error": "They weren't checked against measurements. In four cells of various glasses, VASP's wavenumbers agreed within about 5 cm⁻¹ (root mean square). So small a cell describes the lowest band poorly, and overstates a localised mode's participation ratio.", "columns": ["per cent of the modes", "their mean diffusivity in mm²/s", "per cent of the conductivity at 300 K", "their mean participation ratio at Γ", "per cent of the infrared intensity at Γ, by the Born charges of every cell"], "by_wavenumber_per_cm": {"0 to 100": [4.8, 0.956, 14.5, 0.43, 0.3], "100 to 200": [12.4, 0.701, 26.7, 0.47, 1.3], "200 to 300": [13.5, 0.554, 21.4, 0.46, 2.7], "300 to 400": [13.7, 0.465, 16.4, 0.48, 6.9], "400 to 500": [12.0, 0.368, 9.8, 0.47, 10.4], "500 to 600": [8.4, 0.288, 4.5, 0.35, 7.3], "600 to 700": [6.6, 0.271, 2.7, 0.31, 6.5], "700 to 800": [6.3, 0.21, 1.6, 0.27, 6.8], "800 to 900": [4.7, 0.122, 0.5, 0.13, 11.2], "900 to 1000": [5.6, 0.14, 0.6, 0.13, 15.3], "1000 to 1100": [6.4, 0.204, 0.7, 0.15, 19.0], "1100 to 1200": [5.0, 0.249, 0.5, 0.13, 10.9], "1200 to 1300": [0.6, 0.214, 0.0, 0.04, 1.4]}}, "dielectric_response": {"method": "Perturbation theory in r²SCAN+rVV10 by our DFT code, on a shifted 2×2×2 mesh, with the ions' part from the harmonic modes at Γ. One soft mode can dominate that part in a cell, so these are medians over every cell.", "known_error": "These weren't themselves checked against measurements. In 356 oxide cells both constants were a median 2% above those of a method in VASP, whose static constant erred by about 25% against measured oxides. That one was 1.6 to 1.8 times too high for five of nine films with much La or Zr, and only 0.4 to 0.6 of the four highest measured constants, those of Nb₂O₅, SrTa₂O₆, LaLuO₃ and a bismuth borate.", "electronic_dielectric_constant": 2.42, "static_dielectric_constant": 6.01, "mean_born_charges_e": {"Al": 2.69, "Mg": 2.03, "O": -1.67, "Si": 3.14}}, "run_times": ["r²SCAN+rVV10 relaxation, perturbation theory with a field and Allen–Feldman sums in our DFT code, 6 runs (99 to 104 atoms): 271 to 445 s each on 16 vCPUs (AMD EPYC)."]}